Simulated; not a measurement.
{"formula": "Pb2Zr3S8", "space_group": "C2/m", "property": "relaxed structure and formation energy", "method": {"name": "r²SCAN+rVV10", "program": "dft"}, "notes": ["A learned potential took the relaxation's first steps, and DFT finished it. No distortion of lower symmetry was looked for, except any that an order of spins or orbitals brings, so the crystal may be unstable against one.", "The values with spin–orbit coupling rest on a further run, with no atom moved. All the others leave it out. In our tests on four compounds of Pb, formation energies lay 0.12 eV per atom below measured enthalpies on average without the coupling, and 0.03 below with it.", "The hull is built from a list of measured and predicted phases of these elements, in the same method. Most of those were relaxed by a learned potential and then loosely by DFT, which in a few left the potential's cell as it was.", "In our tests the cohesive energies of 22 transition metals missed by 0.4 eV per atom on average, and a compound carries its elements' errors in proportion.", "Without spin–orbit coupling, which lowers free atoms of Tl, Pb, Bi and Po, the cohesive energy is too high.", "A label such as Zr1 counts that element's sites, in the structure's order.", "Our list of phases has no other structure of this formula, so none was compared."], "caution": "Some of these results are doubtful; see the notes after them.", "structure": {"cell": {"a": 14.096, "b": 7.501, "c": 6.518, "beta": 108.08}, "sites": [["Pb", "4i", 0.2667, 0, 0.8384], ["Zr", "2a", 0, 0, 0], ["Zr", "4h", 0, 0.2609, 0.5], ["S", "4i", 0.1045, 0, 0.3988], ["S", "4i", 0.3855, 0, 0.5468], ["S", "8j", 0.108, 0.2354, 0.8976]], "relaxed_in": "r²SCAN+rVV10", "before_relaxation": {"source": "a calculated one from the Alexandria database", "space_group": "C2/m", "cell": {"a": 14.25, "b": 7.572, "c": 6.567, "beta": 107.99}, "sites": [["Pb", "4i", 0.2649, 0, 0.8379], ["Zr", "2a", 0, 0, 0], ["Zr", "4h", 0, 0.2612, 0.5], ["S", "4i", 0.1035, 0, 0.3982], ["S", "4i", 0.3874, 0, 0.5504], ["S", "8j", 0.1084, 0.2339, 0.8968]]}}, "values": {"formation_energy_eV_per_atom": -1.43, "energy_above_hull_meV_per_atom": 35, "cohesive_energy_eV_per_atom": 5.18, "band_gap_eV": 1.25, "gap_is_direct": false, "least_direct_gap_eV": 1.56, "density_g_per_cm3": 4.79, "volume_Å3_per_atom": 25.2, "magnetic_order": "none", "formation_energy_with_spin_orbit_eV_per_atom": -1.39, "band_gap_with_spin_orbit_eV": 1.19, "least_direct_gap_with_spin_orbit_eV": 1.5, "dimensions_of_bonding": 3, "is_polar": false, "nearest_neighbours_Å": {"Zr–S": 2.49, "Pb–S": 2.85}, "neighbours": {"Pb": "6 S at 2.85 to 3.06 Å [PbS₆ trigonal prism]", "Zr1": "6 S (4 at 2.55 and 2 at 2.56 Å) [ZrS₆ octahedron, angles 86 to 94°]", "Zr2": "6 S (2 at 2.49, 2 at 2.57 and 2 at 2.65 Å) [ZrS₆ octahedron, angles 84 to 98°]", "S1": "3 Zr (1 at 2.56 and 2 at 2.65 Å) and 1 Pb at 3.06 Å", "S2": "2 Zr at 2.49 Å (92° apart) and 1 Pb at 2.90 Å", "S3": "2 Zr at 2.55 and 2.57 Å (96° apart) and 2 Pb at 2.85 and 2.97 Å"}, "shortest_distances_of_other_pairs_Å": {"Zr–Zr": 3.59}, "lowest_mixture_of_other_formulas": [{"formula": "PbZrS3", "space_group": "Pnma", "share_of_atoms": 0.769, "formation_energy_eV_per_atom": -1.365, "structure_is_from": "the Materials Project"}, {"formula": "ZrS2", "space_group": "P-3m1", "share_of_atoms": 0.231, "formation_energy_eV_per_atom": -1.796, "structure_is_from": "the Materials Project"}], "energy_above_that_mixture_meV_per_atom": 35}, "notes_on_the_results": {"notes": ["Through its 6 S, Pb shares edges with 2 Pb and 3 Zr, and corners with 7 Zr. Through its 6 S, Zr1 shares edges with 2 Pb and 4 Zr, and corners with 6 Pb. Through its 6 S, Zr2 shares edges with 2 Pb and 4 Zr, and corners with 4 Pb.", "The formation energy is relative to fcc Pb, ω-Zr (lower in r²SCAN+rVV10 than its usual form) and orthorhombic S₈.", "The relaxed crystal is itself among the listed phases, one from Alexandria.", "No moments survive from a start with parallel spins.", "The band gap is indirect, from a point near k = (1, 0.32, 0) to Γ. The least direct gap lies at a point near k = (0.12, 0, 0.2). Here k is in the reciprocal axes of the conventional cell.", "Spin–orbit coupling narrows the gap in r²SCAN+rVV10 little, if at all. In our tests on such compounds of Pb, Bi or Po, that gap was typically 20 to 30% narrower than HSE06's, which may itself be too wide."], "on_the_method": {"known_error": "On compounds with a large volume per atom in our tests, it missed measured formation enthalpies by 0.06 eV per atom and volumes by 1.7% on average. Its competing phases and elements may have used any of our builds. Put on one zero, their energies agreed within 0.13 meV per atom in nine of ten, but about one magnetic run in fifty ended in another state."}}, "run_times": {"relaxation_and_ground_state": ["The learned potential PET-MAD, first guess at the structure, which DFT may not use (13 atoms): 12 s on 4 vCPUs (AMD EPYC).", "r²SCAN+rVV10 single point, 2 runs (13 atoms): 8 s (24 k-points) and 15 s (30 k-points, spin-polarised) on 4 vCPUs (Intel Xeon).", "r²SCAN+rVV10 relaxation, 2 runs (13 atoms): 8 s (135 k-points, 2 steps) and 9 s (30 k-points, 7 steps) on 16 vCPUs (AMD EPYC).", "r²SCAN+rVV10 single point with band energies, 4 runs (13 atoms, 32 k-points): from 5 s to 9 s (both of those: bands at 30 k-points) on 16 vCPUs, summing to 30 s.", "r²SCAN+rVV10 single point with band energies (13 atoms, 32 k-points, bands at 10 k-points): 12 s on 4 vCPUs (Intel Xeon).", "r²SCAN+rVV10+SOC single point with band energies (13 atoms, 24 k-points, bands at 13 k-points): 10 s on 16 vCPUs (Intel Xeon).", "Together these used 18 vCPU-minutes."]}}